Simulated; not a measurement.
{"material": "amorphous SiO₂/largely crystalline HfO₂ with an oxide layer of 75% P and 25% Dy", "family": "dipole layers between amorphous silica and largely crystalline hafnia", "design": {"dopant": "Dy", "codopant": "P", "share": 75}, "added_cations_1e14_per_cm2": {"Dy": 1.81, "P": 5.44}, "method": "Learned potentials made this structure. NEP89 quenched the two films, and PET-MAD relaxed them, and then, with every mass set to 25 u, melted the middle of the stack at 5000 K, held it at 3200 K for 4.5 ps, cooled it to 1400 K in 9 ps and then to 100 K, and relaxed it. r²SCAN in our DFT code at 500 eV (PAW, Γ point, dipole correction) then relaxed it for up to 12 steps, towards 0.12 eV/Å. Atoms tagged 0 stayed where the potentials put them, and those tagged 2 moved as one body. The undoped stacks' and crystalline oxides' values were calculated beforehand in our DFT code, with the same PAW files. A threshold shift is the vacuum step of a blank, which is the same stack with a layer of HfO₂, less this stack's. The learned potential is poor for open 4f shells, so it melted Y in place of Dy, and only the DFT relaxation tells the two apart. There Dy is trivalent, with its 4f electrons held in the core, so their levels are left out of the gap. In trials with P alone, no chain of bonds joined the silica to the hafnia in 3 of 16 cells. The shift of such a cell is that of two separate faces with the oxide between them, and not of a bonded gate stack.", "check_against_measurements": "This method missed its check: for six elements, differences between mean shifts were 0.32 V off, where 0.25 was allowed and predicting no change gives 0.44. That supports a large change's direction, and not its size. The other quantities are unchecked. Measured with Dy alone, in other stacks: about −0.25 V from a 1 nm cap, of which an unknown share reached the interface (Van Elshocht et al., Journal of Vacuum Science and Technology B 27, 209, 2009). No measured shift was compared for P.", "limits": "There is no silicon channel, gate metal or fixed charge, and the layer was put at the interface by hand. The potentials have no explicit long-range electrostatics. PET-MAD's energies favour large dipoles more than r²SCAN's do, so it probably exaggerates differences between layers. The slab's free faces can set its gap. The melt's height is fixed by an assumed volume for each oxide, which the added thickness mostly repeats.", "note": "This is one small glass. Its step scatters from glass to glass by 0.6 to 1.2 V, depending on the layer, so only the mean of many is a prediction. A state's shares are as our DFT code divides it among the atoms, and another division would give other shares.", "caution": "Some of these results are doubtful; see the notes after them.", "zero_of_the_shifts": "The blank only adds HfO₂ to HfO₂, which should shift nothing, yet its vacuum step lies 0.26 ± 0.05 V from that of the stack with no layer, for an unknown cause. So the zero of these shifts is unsure by about that much, and those from the blank were mostly more negative than the measured ones.", "threshold_shift_of_all_cells_V": {"mean": -0.463, "standard_error": 0.103, "cells": 126, "mean_from_the_stack_with_no_layer": -0.189}, "r2SCAN": {"vacuum_step_hafnia_less_silica_eV": -0.976, "slab_gap_eV": 4.352, "highest_filled_state_shares": {"O": 0.96, "Si": 0.0, "Hf": 0.04, "Dy": 0.0, "P": 0.0}, "lowest_empty_state_shares": {"O": 0.38, "Si": 0.0, "Hf": 0.62, "Dy": 0.0, "P": 0.0}, "threshold_shift_V": -0.878, "largest_force_left_eV_per_angstrom": 0.079, "dopants": {"Dy": {"effective_coordination_number": 3.93, "oxygen_bond_angstrom": 2.185, "share_of_its_oxygens_on_Si": 0.44, "share_of_its_oxygens_on_Hf": 0.56}, "P": {"effective_coordination_number": 3.94, "oxygen_bond_angstrom": 1.535, "share_of_its_oxygens_on_Si": 0.13, "share_of_its_oxygens_on_Hf": 0.78}}, "Si_O_Si_bridges": 43, "oxygens_on_one_Si": 10, "O_O_bonds": 0}, "structure_from_the_learned_potentials": {"cell_angstrom": [10.5, 10.5, 30.0], "elements": "O O O O O O O O O O Si O O Si O Si O Si Si Si O O Si O Si Si O O O O O O O O O Si Si Si Si O O O O Si Si Si Si O O O O O O Si O Si Si Si O Si Si O O O Si O O O O O O O Hf O O Hf O O O Hf Hf O Hf O Hf Hf Hf Hf O Hf O O Hf O O O Hf Hf Hf O O O O O O O O O O O O Hf Hf O Hf Hf O O O Hf O O Hf O O O O O Hf O O O O O O Hf O O Hf O O O O Hf O O O O O O O Dy O O O P O O P P O O P O P O O O Dy P", "tags": "00000010100110011001011100111000000101111111001101010010101110101011111111121122221111221121212211222221111222121122121111112121212212212211222211111111111111111111111111", "positions_angstrom": [[5.554, 1.892, 6.257], [6.562, 4.452, 5.749], [10.26, 9.547, 7.695], [0.335, 1.472, 8.814], [4.855, 10.169, 7.622], [3.696, 0.195, 5.281], [1.128, 3.474, 13.533], [0.95, 10.071, 5.368], [3.127, 9.413, 10.758], [6.982, 8.707, 7.723], [5.445, 3.518, 6.552], [10.429, 7.344, 14.227], [7.273, 0.28, 11.852], [2.313, 3.588, 6.185], [0.058, 5.784, 7.96], [4.6, 6.353, 9.52], [1.135, 8.419, 12.128], [0.138, 5.9, 6.346], [1.889, 1.726, 8.417], [1.257, 7.349, 13.308], [4.656, 7.613, 8.527], [9.554, 5.979, 10.448], [5.902, 9.986, 11.542], [7.901, 4.04, 10.018], [2.177, 0.62, 5.741], [10.296, 10.442, 9.023], [9.447, 3.839, 12.181], [2.484, 1.152, 12.289], [9.568, 2.178, 14.314], [8.821, 9.131, 5.664], [3.919, 3.954, 6.094], [5.776, 3.847, 8.142], [0.394, 7.495, 5.996], [2.238, 0.575, 7.35], [6.264, 9.827, 5.481], [8.728, 10.087, 11.592], [7.304, 8.705, 6.109], [3.282, 0.545, 10.956], [0.358, 6.048, 9.515], [3.233, 4.895, 14.106], [8.993, 10.399, 9.986], [6.07, 5.812, 9.844], [3.601, 6.5, 10.844], [2.855, 5.046, 10.395], [7.601, 5.665, 6.192], [6.919, 4.729, 8.946], [10.143, 0.664, 14.172], [8.546, 8.539, 11.953], [7.612, 5.646, 7.814], [3.702, 5.058, 9.0], [9.173, 5.46, 5.745], [1.323, 0.721, 14.393], [2.057, 3.175, 7.733], [10.387, 9.056, 6.152], [0.92, 9.908, 10.016], [5.102, 0.3, 6.138], [8.616, 4.892, 11.255], [5.566, 8.991, 8.488], [1.253, 7.411, 9.681], [1.664, 8.658, 10.636], [9.994, 3.602, 13.691], [7.103, 7.134, 5.655], [7.634, 5.671, 12.234], [1.957, 2.213, 5.319], [2.179, 4.518, 12.949], [1.336, 4.87, 5.835], [5.905, 9.306, 10.045], [1.381, 5.88, 12.609], [3.041, 4.038, 11.66], [1.312, 4.853, 10.031], [2.86, 1.493, 9.714], [9.819, 0.225, 12.641], [2.653, 0.81, 20.631], [4.844, 0.648, 16.682], [8.189, 6.978, 20.981], [1.246, 7.269, 23.186], [9.745, 10.264, 15.412], [9.911, 5.605, 18.02], [8.245, 5.903, 24.662], [9.996, 4.604, 24.291], [4.748, 2.02, 23.189], [4.748, 5.9, 24.658], [10.023, 6.39, 20.379], [8.28, 1.825, 21.013], [4.69, 2.483, 16.145], [4.366, 8.441, 14.519], [6.494, 9.852, 24.288], [6.498, 4.607, 24.289], [3.829, 4.287, 20.264], [6.524, 0.694, 20.622], [6.494, 8.38, 22.896], [10.038, 0.581, 19.154], [1.245, 2.018, 23.19], [9.978, 4.463, 20.428], [1.244, 8.709, 24.711], [8.244, 0.651, 24.666], [10.063, 6.315, 15.892], [9.984, 9.85, 20.708], [9.994, 9.854, 24.289], [2.997, 3.129, 22.905], [9.996, 3.13, 22.903], [8.243, 8.709, 24.708], [4.749, 3.46, 24.716], [6.63, 7.454, 18.124], [3.553, 8.676, 16.439], [4.888, 7.23, 20.988], [6.517, 1.591, 18.828], [4.742, 0.65, 24.661], [9.996, 8.38, 22.899], [2.996, 8.381, 22.899], [1.176, 2.085, 20.98], [8.245, 7.268, 23.184], [3.148, 6.382, 20.396], [3.132, 7.964, 18.926], [4.745, 7.268, 23.184], [2.997, 4.604, 24.291], [1.319, 6.959, 21.1], [1.246, 5.899, 24.66], [10.001, 8.313, 19.438], [6.61, 7.964, 20.144], [0.669, 3.331, 18.287], [3.973, 3.382, 17.821], [4.191, 9.794, 18.01], [8.415, 3.198, 18.518], [8.247, 3.461, 24.716], [7.781, 9.561, 20.71], [9.993, 5.851, 22.704], [8.182, 7.104, 16.08], [8.246, 2.017, 23.191], [4.664, 1.454, 21.037], [1.245, 3.458, 24.719], [2.988, 0.602, 22.705], [6.586, 2.951, 16.796], [2.996, 5.853, 22.705], [9.991, 0.602, 22.706], [2.658, 7.01, 17.239], [4.745, 8.708, 24.712], [6.493, 0.602, 22.705], [9.9, 2.608, 19.937], [5.5, 9.646, 19.571], [1.243, 0.649, 24.663], [6.497, 5.852, 22.701], [6.498, 3.131, 22.902], [2.994, 9.855, 24.289], [4.3, 5.803, 18.514], [5.245, 6.5, 13.912], [4.083, 6.146, 15.999], [0.822, 7.748, 16.831], [6.079, 4.049, 19.023], [7.995, 9.313, 17.315], [2.824, 0.428, 18.692], [10.149, 9.612, 17.426], [3.414, 2.089, 14.545], [2.617, 7.634, 14.129], [1.326, 5.154, 16.571], [6.979, 2.91, 18.254], [9.609, 4.759, 14.757], [3.602, 10.216, 13.995], [4.511, 4.342, 18.905], [7.228, 8.105, 16.835], [5.357, 4.175, 15.016], [5.654, 8.891, 12.783], [4.537, 5.41, 14.741], [1.698, 5.64, 18.906], [2.719, 0.936, 13.811], [6.169, 8.427, 15.759], [1.426, 9.817, 20.962], [4.811, 0.687, 11.421], [7.456, 7.406, 13.296], [0.749, 4.8, 17.988]]}, "structure_after_r2SCAN": {"cell_angstrom": [10.5, 10.5, 30.0], "elements": "O O O O O O O O O O Si O O Si O Si O Si Si Si O O Si O Si Si O O O O O O O O O Si Si Si Si O O O O Si Si Si Si O O O O O O Si O Si Si Si O Si Si O O O Si O O O O O O O Hf O O Hf O O O Hf Hf O Hf O Hf Hf Hf Hf O Hf O O Hf O O O Hf Hf Hf O O O O O O O O O O O O Hf Hf O Hf Hf O O O Hf O O Hf O O O O O Hf O O O O O O Hf O O Hf O O O O Hf O O O O O O O Dy O O O P O O P P O O P O P O O O Dy P", "tags": "00000010100110011001011100111000000101111111001101010010101110101011111111121122221111221121212211222221111222121122121111112121212212212211222211111111111111111111111111", "positions_angstrom": [[5.554, 1.892, 6.257], [6.562, 4.452, 5.749], [10.26, 9.547, 7.695], [0.335, 1.472, 8.814], [4.855, 10.169, 7.622], [3.696, 0.195, 5.281], [1.156, 3.293, 13.395], [0.95, 10.071, 5.368], [3.153, 9.364, 10.562], [6.982, 8.707, 7.723], [5.445, 3.518, 6.552], [10.313, 7.206, 13.983], [7.273, 0.256, 11.846], [2.313, 3.588, 6.185], [0.058, 5.784, 7.96], [4.61, 6.344, 9.503], [1.261, 8.327, 12.073], [0.138, 5.9, 6.346], [1.889, 1.726, 8.417], [1.226, 7.194, 13.196], [4.656, 7.613, 8.527], [9.605, 5.92, 10.452], [5.905, 9.956, 11.523], [7.907, 4.014, 9.986], [2.177, 0.62, 5.741], [10.296, 10.442, 9.023], [9.479, 3.688, 12.061], [2.377, 0.969, 12.164], [9.568, 2.021, 14.198], [8.821, 9.131, 5.664], [3.919, 3.954, 6.094], [5.776, 3.847, 8.142], [0.394, 7.495, 5.996], [2.238, 0.575, 7.35], [6.264, 9.827, 5.481], [8.703, 10.055, 11.475], [7.304, 8.705, 6.109], [3.288, 0.479, 10.868], [0.387, 6.01, 9.499], [3.239, 4.717, 14.008], [8.933, 10.432, 9.891], [6.08, 5.811, 9.853], [3.603, 6.439, 10.822], [2.888, 4.989, 10.321], [7.601, 5.665, 6.192], [6.919, 4.729, 8.946], [10.126, 0.511, 14.012], [8.522, 8.498, 11.773], [7.612, 5.646, 7.814], [3.729, 5.064, 8.928], [9.173, 5.46, 5.745], [1.294, 0.568, 14.32], [2.057, 3.175, 7.733], [10.387, 9.056, 6.152], [0.858, 9.869, 10.058], [5.102, 0.3, 6.138], [8.662, 4.816, 11.222], [5.566, 8.991, 8.488], [1.277, 7.376, 9.616], [1.688, 8.618, 10.561], [10.025, 3.428, 13.562], [7.103, 7.134, 5.655], [7.736, 5.597, 12.246], [1.957, 2.213, 5.319], [2.192, 4.363, 12.833], [1.336, 4.87, 5.835], [5.931, 9.313, 10.024], [1.38, 5.724, 12.508], [3.081, 3.932, 11.544], [1.346, 4.803, 9.961], [2.893, 1.488, 9.676], [9.864, 0.148, 12.458], [2.642, 0.701, 20.32], [4.89, 0.51, 16.434], [8.19, 6.862, 20.673], [1.236, 7.159, 22.862], [9.645, 10.034, 15.15], [9.932, 5.464, 17.755], [8.235, 5.794, 24.338], [9.986, 4.494, 23.967], [4.738, 1.91, 22.866], [4.738, 5.791, 24.335], [10.027, 6.259, 20.081], [8.271, 1.726, 20.699], [4.772, 2.319, 15.835], [4.346, 8.21, 14.331], [6.484, 9.743, 23.964], [6.488, 4.498, 23.965], [3.924, 4.161, 19.927], [6.519, 0.589, 20.31], [6.484, 8.27, 22.573], [10.035, 0.452, 18.871], [1.235, 1.908, 22.867], [9.989, 4.335, 20.11], [1.234, 8.599, 24.388], [8.234, 0.541, 24.342], [10.044, 6.18, 15.679], [9.975, 9.722, 20.432], [9.984, 9.745, 23.966], [2.987, 3.02, 22.581], [9.986, 3.02, 22.579], [8.233, 8.6, 24.385], [4.739, 3.35, 24.392], [6.6, 7.295, 17.877], [3.556, 8.579, 16.206], [4.873, 7.118, 20.678], [6.505, 1.53, 18.543], [4.732, 0.541, 24.337], [9.986, 8.27, 22.575], [2.986, 8.272, 22.575], [1.179, 1.982, 20.668], [8.235, 7.158, 22.86], [3.147, 6.254, 20.082], [3.112, 7.828, 18.63], [4.735, 7.159, 22.861], [2.987, 4.494, 23.968], [1.32, 6.842, 20.785], [1.236, 5.79, 24.336], [9.991, 8.187, 19.152], [6.611, 7.853, 19.884], [0.692, 3.192, 17.977], [4.037, 3.24, 17.481], [4.185, 9.676, 17.754], [8.455, 3.074, 18.189], [8.236, 3.351, 24.392], [7.788, 9.46, 20.426], [9.983, 5.742, 22.38], [8.166, 6.948, 15.86], [8.236, 1.908, 22.867], [4.655, 1.337, 20.713], [1.235, 3.348, 24.395], [2.978, 0.492, 22.381], [6.678, 2.763, 16.441], [2.986, 5.743, 22.381], [9.981, 0.492, 22.382], [2.658, 6.894, 16.921], [4.735, 8.599, 24.388], [6.483, 0.493, 22.381], [9.895, 2.483, 19.637], [5.504, 9.526, 19.298], [1.233, 0.54, 24.34], [6.487, 5.743, 22.378], [6.488, 3.021, 22.578], [2.984, 9.746, 23.966], [4.268, 5.681, 18.151], [5.218, 6.343, 13.527], [4.238, 6.168, 15.681], [0.801, 7.626, 16.578], [6.137, 4.006, 18.593], [7.978, 9.151, 17.099], [2.794, 0.3, 18.384], [10.139, 9.477, 17.185], [3.436, 1.881, 14.32], [2.514, 7.402, 14.146], [1.37, 5.051, 16.311], [7.02, 2.803, 17.911], [9.65, 4.586, 14.618], [3.498, 9.969, 13.805], [4.555, 4.236, 18.547], [7.214, 7.95, 16.608], [5.433, 4.082, 14.761], [5.672, 8.819, 12.7], [4.598, 5.293, 14.469], [1.705, 5.485, 18.649], [2.671, 0.726, 13.669], [6.188, 8.275, 15.5], [1.416, 9.714, 20.669], [4.785, 0.635, 11.427], [7.531, 7.388, 13.216], [0.777, 4.662, 17.715]]}, "notes_on_the_results": {"known_limit": "Where our DFT code holds a lanthanide's 4f shell in the core, it uses pslibrary's PAW files with an added f projector. That projector was set by agreement with VASP, so a repeat in VASP isn't wholly independent. "}, "run_times": ["melt and quench of 2 cells with the learned potential PET-MAD, 64 runs (170 atoms): 3,767 to 6,128 s each on 4 vCPUs (AMD EPYC).", "r²SCAN relaxation in our DFT code, 128 runs (170 atoms): 126 to 942 s each on 16 vCPUs (AMD EPYC, Intel Xeon).", "HSE06 single point in our DFT code, 4 runs (170 atoms): 458 to 932 s each on 16 vCPUs (AMD EPYC, Intel Xeon)."]}